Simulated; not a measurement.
{"formula": "Rb3K3CdBr8", "space_group": "R-3m", "property": "relaxed structure and formation energy", "method": {"name": "r²SCAN+rVV10", "program": "dft"}, "notes": ["A learned potential took the relaxation's first steps, and DFT finished it. No distortion of lower symmetry was looked for, except any that an order of spins or orbitals brings, so the crystal may be unstable against one.", "The hull is built from a list of measured and predicted phases of these elements, in the same method. Most of those were relaxed by a learned potential and then loosely by DFT, which in a few left the potential's cell as it was.", "A label such as Br1 counts that element's sites, in the structure's order.", "The formation energy is relative to bcc Rb, bcc K, hcp Cd and solid Br₂.", "Our list of phases has no other structure of this formula, so none was compared.", "The gap of a halide in r²SCAN+rVV10 is typically 25 to 35% too narrow, by our tests."], "structure": {"cell": {"a": 9.248, "c": 23.42}, "sites": [["Rb", "9d", 0.5, 0, 0.5], ["K", "9e", 0.5, 0, 0], ["Cd", "3a", 0, 0, 0], ["Br", "6c", 0, 0, 0.2545], ["Br", "18h", 0.1448, 0.8552, 0.0687]], "relaxed_in": "r²SCAN+rVV10", "before_relaxation": {"source": "a calculated one from the Alexandria database", "space_group": "R-3m", "cell": {"a": 9.485, "c": 23.796}, "sites": [["Rb", "9d", 0.5, 0, 0.5], ["K", "9e", 0.5, 0, 0], ["Cd", "3a", 0, 0, 0], ["Br", "6c", 0, 0, 0.2541], ["Br", "18h", 0.1432, 0.8568, 0.0682]]}}, "values": {"formation_energy_eV_per_atom": -1.782, "energy_above_hull_meV_per_atom": 32, "cohesive_energy_eV_per_atom": 3.01, "band_gap_eV": 3.96, "gap_is_direct": false, "least_direct_gap_eV": 3.98, "density_g_per_cm3": 3.23, "volume_Å3_per_atom": 38.55, "magnetic_order": "none", "dimensions_of_bonding": 3, "is_polar": false, "nearest_neighbours_Å": {"Cd–Br": 2.82, "K–Br": 3.25, "Rb–Br": 3.37}, "neighbours": {"Rb": "6 Br (2 at 3.37 and 4 at 3.40 Å) [RbBr₆ octahedron, angles 72 to 108°]", "K": "6 Br (2 at 3.25 and 4 at 3.28 Å) [KBr₆ octahedron, angles 74 to 106°]", "Cd": "6 Br at 2.82 Å [CdBr₆ octahedron]", "Br1": "3 K at 3.25 Å and 3 Rb at 3.37 Å", "Br2": "1 Cd at 2.82 Å, 2 K at 3.28 Å and 2 Rb at 3.40 Å"}, "lowest_mixture_of_other_formulas": [{"formula": "Rb4CdBr6", "space_group": "R-3c", "share_of_atoms": 0.489, "formation_energy_eV_per_atom": -1.758, "structure_is_from": "the Materials Project"}, {"formula": "KBr", "space_group": "Fm-3m", "share_of_atoms": 0.4, "formation_energy_eV_per_atom": -1.979, "structure_is_from": "the Materials Project"}, {"formula": "RbCdBr3", "space_group": "Pnma", "share_of_atoms": 0.111, "formation_energy_eV_per_atom": -1.463, "structure_is_from": "the Materials Project"}], "energy_above_that_mixture_meV_per_atom": 32}, "notes_on_the_results": {"notes": ["No moments survive from a start with parallel spins.", "The band gap is indirect, from the zone-boundary point k = (0, 0.5, 1) to Γ. The least direct gap lies at Γ. Here k is in the reciprocal axes of the conventional cell."], "on_the_method": {"known_error": "On compounds with a large volume per atom in our tests, it missed measured formation enthalpies by 0.06 eV per atom and volumes by 1.7% on average. Its competing phases and elements may have used any of our builds. Put on one zero, their energies agreed within 0.13 meV per atom in nine of ten, but about one magnetic run in fifty ended in another state."}}, "run_times": {"relaxation_and_ground_state": ["The learned potential PET-MAD, first guess at the structure, which DFT may not use (15 atoms): 13 s on 4 vCPUs (AMD EPYC).", "r²SCAN+rVV10 single point (15 atoms, 16 k-points, spin-polarised): 12 s on 4 vCPUs (Intel Xeon).", "r²SCAN+rVV10 relaxation (15 atoms, 16 k-points, 5 steps): 21 s on 4 vCPUs (Intel Xeon).", "r²SCAN+rVV10 relaxation (15 atoms, 4×4×4 k-mesh, 2 steps): 6 s on 16 vCPUs (AMD EPYC).", "r²SCAN+rVV10 single point with band energies, 2 runs (15 atoms, 16 k-points): 7 s (bands at 30 k-points) and 10 s (bands at 21 k-points) on 16 vCPUs.", "Together these used 9.2 vCPU-minutes."]}}